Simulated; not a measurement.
{"property": "binding of a point defect to a dislocation", "host": "AlSb", "host_structure": "zinc-blende", "dislocation": "90° Shockley partial", "burgers_vector": "1/6⟨112⟩, 2.52 Å long", "line": "⟨110⟩", "glide_plane": "{111}", "core": "Sb core", "form": "glide set, with the double-period reconstruction", "defect": "Si in place of Sb", "series": ["Substitutes for Sb, and its vacancy, at the 90° Shockley partial (Sb core; double period) in AlSb, by defect", "Si in place of Sb at the dislocations of AlSb, by dislocation"], "definition": "The defect's energy in the perfect crystal less that at its best place found at the core, each over the same cell without it, so that a positive value means attraction. The defect is defined by the atoms added and removed, and may take any shape. The main value has the Fermi level 40% of the way up each method's own gap, which is about as near to the middle as the clean cores stay neutral in both r²SCAN and HSE06, and on each side the charge that HSE06 makes stable there, among those found. The cores' own bands keep their filling.", "cell": "A periodic cell of 576 atoms, 17.5 Å long along the line, has two straight dislocations of opposite sign, joined by a ribbon of intrinsic stacking fault. Each lies 21 Å from the nearest other, and the cell was strained to cancel its mean stress, except along the line. The two cores are chemically unlike, and can carry opposite charges, which shifts each one's electrostatic potential. One dislocation takes the defect.", "method": "Plane-wave PAW DFT in our DFT code, at 0 K, with no vibrations or spin–orbit coupling. Every run has a cutoff of 330 eV (the middle of its fade, and below the program's default for many elements), with our DFT code's larger frozen core for Sb, and Gaussian smearing of 0.01 eV. r²SCAN relaxed the structures, at its own lattice. The values in HSE06 and a dielectric-dependent r²SCAN hybrid (9.7% exact exchange, which is 1/ε∞ in r²SCAN) are single points on those. Each supercell's energy follows our DFT code's search for lower electronic states, magnetic ones included. The reference is a perfect supercell of 576 atoms with the same length along the line. Forces are under 0.02 eV/Å, at the k-point (¼, ¼, ¼). Charged cells have Kumagai and Oba's correction, with r²SCAN's static permittivity (a mean of 11.6), and the two cells are aligned by the potential at the atoms farthest from the cores. A charge counts only where our own test finds its carriers bound to the defect, and not spread through the cell or along a core. A carrier that only a hybrid's own relaxation would trap is missed.", "search": "At the core the learned potential PET-MAD made 64 relaxations, from unlike sites and from random leaps. At each charge of the main search another learned potential relaxed 44 starts. DFT relaxed 18 structures: the lowest of those and some sites picked for their strain or bonding, and at other charges its own lowest and some with a bond opened. The perfect crystal was searched likewise, with 3 in DFT.", "known_errors": "This kind of calculation missed its small check against measurements. In Si, r²SCAN binds neutral O 44% and neutral B 90% more strongly than measured, and neutral Au 53% more weakly, though measurements average over sites. A weaker check of sites, mostly against images of nitride alloys, passed with 9 of 10: in eight cases in GaN, AlN and diamond (four from one experiment) r²SCAN puts the solute on the observed side of the core, as its size alone would, and in GaN it picks the dislocation that gathers more Al, but not the one that gathers more Mg. Binding energies in other hosts, and the charge levels, are unchecked. In 15 repeats, a cell with 1.8 times the atoms changed r²SCAN's binding by 0.025 eV (3%) on average, and by up to 0.08 eV (20%) for a charged dopant in GaAs. In 5, a longer line changed it by 0.016 eV (1%) on average. In 29 random cases, two searches from different seeds, one twice as wide and neither with exchanges of atoms, gave main values within 0.05 eV in 25. For a vacancy and an interstitial in SiC they differed by 0.6 and 0.7 eV (19 and 66%). In 6 cases the energy at some charge differed by over 0.1 eV, so the other charges and the levels are less sure. On 67 bindings in 14 semiconductors, r²SCAN in VASP differed by 0.024 eV (2%) on average, and at most by 0.18 eV (43%), for Cu in InP. That leaves out five in which VASP ended in another spin state, and those in which it gave no value. In 58 tests of r²SCAN, PBEsol and RPBE on small cells, these settings gave forces within 0.5% of those at 600 eV with the default cores.", "doubts": ["A charged defect's binding here includes the electrostatic potential of a charged line, which depends on the distance to the other core, and in a real crystal on its screening."], "charge": {"at_the_core": -1, "in_the_perfect_crystal": -1}, "binding_energy_eV": {"r²SCAN": 0.59, "HSE06": 0.61, "dielectric-dependent r²SCAN hybrid": 0.63}, "agreement": "All find attraction. They span 0.04 eV, or 7% of their mean size.", "by_charge": {"+1": {"r²SCAN at the core": "leaves holes in a band", "r²SCAN in the perfect crystal": "leaves holes in a band"}, "0": {"r²SCAN at the core": "leaves holes in a band", "r²SCAN in the perfect crystal": "leaves holes in a band"}, "−1": {"r²SCAN at the core": "3 Al + 1 Sb at 2.44–2.70 Å, 0.0 μB", "r²SCAN in the perfect crystal": "4 Al at 2.46 Å, 0.0 μB", "binding_eV": {"r²SCAN": 0.59, "HSE06": 0.61}}, "−2": {"r²SCAN at the core": "3 Al + 1 Sb at 2.43–2.71 Å, 1.0 μB, but not stable while the clean core is neutral, so the core itself may hold these carriers", "r²SCAN in the perfect crystal": "not calculated"}, "−3": {"r²SCAN at the core": "3 Al + 1 Sb at 2.43–2.73 Å, 0.0 μB, but not stable while the clean core is neutral, so the core itself may hold these carriers", "r²SCAN in the perfect crystal": "not calculated"}}, "charge_levels": {"about": "Transitions between the charges that count, in eV above the perfect crystal's valence edge, so with no shallow, hydrogen-like ones. HSE06 has only the charges that r²SCAN makes stable, or nearly so, in or near its gap, at the core or in the crystal. The core's are given only within the window in which the clean core stays neutral, as judged by the clean array's bands and by opening a bond to trap two carriers. Here it's narrowed by a deeper trap, which separate runs found by relaxing a guest's charged form without the guest.", "r²SCAN": {"crystal's_gap": 1.52, "in_the_perfect_crystal": "none found", "window": [0.31, 0.63], "at_the_core": "none found", "binding_eV_with_the_Fermi_level_at_the_window's_ends": [0.59, 0.59]}, "HSE06": {"crystal's_gap": 1.79, "in_the_perfect_crystal": "none found", "window": [0.31, 0.85], "at_the_core": "none found", "binding_eV_with_the_Fermi_level_at_the_window's_ends": [0.61, 0.61]}}, "by_place": {"about": "r²SCAN's binding at each unlike place that it relaxed, with the charge −1 there and in the perfect crystal.", "columns": ["x from the core's middle (Å)", "y", "the clean site's volume (% over the crystal's)", "nearest atoms", "binding (eV)"], "rows": [[0.9, -0.7, 4.7, "3 Al + 1 Sb at 2.44–2.70 Å", 0.59], [-0.4, -0.7, 5.4, "3 Al + 1 Sb at 2.44–2.70 Å", 0.58], [-3.0, -0.7, 7.9, "3 Al + 1 Sb at 2.44–2.69 Å", 0.51], [-2.3, -4.3, -5.6, "4 Al at 2.40–2.43 Å", 0.37], [0.9, -0.7, 4.7, "3 Al + 1 Sb at 2.43–2.70 Å", 0.13], [-9.9, 10.2, 0.1, "4 Al at 2.45–2.46 Å", 0.01, "between the dislocations"]]}, "structures_in_r²SCAN": {"about": "Of the main states. Atoms are given in Å from the guest, with z along the line, and at the core y normal to {111}. The crystal's nearest neighbours are 2.68 Å apart. A Löwdin charge depends on its basis, and suits only a comparison of the two places.", "clean_core": {"period_ang": 8.74, "in_8.74_ang_of_line": {"rings_of_3_4_5_or_7_atoms": {"5": 4, "7": 8}, "atoms_without_their_four_usual_neighbours": {"Sb bonded to 3 Al and 1 Sb": 4}}, "shortest_and_longest_bonds_ang": {"Al–Sb": [2.61, 2.79], "Sb–Sb": [2.9, 2.9]}, "least_and_greatest_bond_angle_deg": [95, 133]}, "at_the_core": {"ang_from_the_core's_middle": 1.2, "side": "the extra half-plane's (compressed)", "clean_site's_Voronoi_volume_percent_over_the_crystal's": 4.7, "clean_site's_neighbours": {"Al": 3, "Sb": 1}, "electron's_potential_energy_at_the_clean_site_over_the_far_atoms'_eV": -0.8, "nearest_atoms": "3 Al + 1 Sb at 2.44–2.70 Å", "ang_off_its_site": 0.04, "host_atoms_that_moved_over_0.3_bonds": 0, "Lowdin_charge_e": -0.21, "moment_added_to_the_cell_muB": 0.0, "charge_correction_eV": 0.05, "atoms": ["Si 0.00 0.00 0.00", "Al -1.37 1.03 1.74", "Al -0.52 -2.39 -0.51", "Al 0.15 1.10 -2.25", "Sb 2.44 0.03 1.14", "Sb 0.50 -3.51 1.66", "Sb 2.58 0.17 -3.01", "Sb -0.74 3.68 1.56", "Al 3.83 1.10 -0.86", "Sb -3.90 0.18 1.37", "Al 2.95 -2.58 1.44", "Sb 0.51 -3.49 -2.72", "Sb -1.24 0.02 -4.29", "Sb -1.25 0.01 4.33", "Sb -3.02 -3.36 -0.73", "Sb -0.54 3.71 -2.77", "Al -0.76 -2.62 3.85"]}, "in_the_perfect_crystal": {"nearest_atoms": "4 Al at 2.46 Å", "ang_off_its_site": 0.0, "host_atoms_that_moved_over_0.3_bonds": 0, "Lowdin_charge_e": -0.36, "moment_added_to_the_cell_muB": 0.0, "charge_correction_eV": 0.05, "atoms": ["Si 0.00 0.00 0.00", "Al 2.32 0.82 0.00", "Al 0.00 -2.46 0.00", "Al -1.16 0.82 -2.01", "Al -1.16 0.82 2.01", "Sb 3.75 0.01 2.15", "Sb 1.24 -3.54 2.15", "Sb 2.51 3.52 0.00", "Sb 1.24 -3.54 -2.15", "Sb -1.26 3.52 2.17", "Sb 3.75 0.01 -2.15", "Sb -1.26 3.52 -2.17", "Sb -2.48 -3.54 0.00", "Sb -3.74 0.01 -2.17", "Sb -3.74 0.01 2.17", "Sb -0.02 0.01 4.33", "Sb -0.02 0.01 -4.33"]}}, "run_times": ["r²SCAN relaxation of the host alone in the dipole's cell, with a search for lower electronic states, in our DFT code (576 atoms): 659 s on 32 vCPUs (AMD EPYC).", "a search of a defect's sites and shapes, with the learned potential PET-MAD, 2 runs (576 atoms): 182 to 190 s each on 16 vCPUs (AMD EPYC).", "r²SCAN relaxation of the defect in the dipole's cell, with a search for lower electronic states, in our DFT code, 18 runs (576 atoms): 35 to 103 s each on one H100.", "relaxations with a learned potential, and not DFT, 8 runs (576 atoms): 3 to 14 s each on one shared H100.", "r²SCAN relaxation of the host after the guest has left, in the dipole's cell, with a search for lower electronic states, in our DFT code, 2 runs (576 atoms): 47 to 51 s each on one H100.", "HSE06 single point of the defect in the dipole's cell, with a search for lower electronic states, in our DFT code, 4 runs (576 atoms): 63 to 73 s each on one H100.", "HSE06 single point of the host alone in the dipole's cell, with a search for lower electronic states, in our DFT code (576 atoms): 63 s on one H100.", "r²SCAN relaxation of carriers that the clean core traps, in the dipole's cell, with a search for lower electronic states, in our DFT code, 2 runs (576 atoms): 58 to 95 s each on one H100.", "HSE06 single point of carriers that the clean core traps, in the dipole's cell, with a search for lower electronic states, in our DFT code (576 atoms): 68 s on one H100.", "dielectric-dependent r²SCAN hybrid single point of the defect in the dipole's cell, with a search for lower electronic states, in our DFT code (576 atoms): 91 s on one H100.", "dielectric-dependent r²SCAN hybrid single point of the host alone in the dipole's cell, with a search for lower electronic states, in our DFT code (576 atoms): 90 s on one H100.", "r²SCAN relaxation of the host alone in the perfect supercell, with a search for lower electronic states, in our DFT code (576 atoms): 31 s on one H100.", "r²SCAN relaxation of the defect in the perfect supercell, with a search for lower electronic states, in our DFT code, 3 runs (576 atoms): 34 to 67 s each on one H100.", "HSE06 single point of the defect in the perfect supercell, with a search for lower electronic states, in our DFT code (576 atoms): 67 s on one H100.", "HSE06 single point of the host alone in the perfect supercell, with a search for lower electronic states, in our DFT code (576 atoms): 67 s on one H100.", "dielectric-dependent r²SCAN hybrid single point of the defect in the perfect supercell, with a search for lower electronic states, in our DFT code (576 atoms): 91 s on one H100.", "dielectric-dependent r²SCAN hybrid single point of the host alone in the perfect supercell, with a search for lower electronic states, in our DFT code (576 atoms): 93 s on one H100."]}